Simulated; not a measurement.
{"formula": "CsRb2Au3Sb2", "space_group": "R-3m", "property": "band gap", "method": {"name": "HSE06, without phonons or spin–orbit coupling, but for the values that name the coupling", "program": "dft", "known_error": "In our tests on 150 semiconductors to which it gave 1 to 4 eV, HSE06 missed the measured gap by 0.3 eV on average, and was up to about 1 eV too narrow in ionic ones."}, "notes": ["The change that spin–orbit coupling makes to the gap is from HSE06 made self-consistent with it.", "In our tests on 16 gaps under 4 eV, HSE06 with the coupling was 0.2 eV narrower than measured on average, and it can be 1 eV narrower in an ionic crystal.", "Coordinates of k are in the reciprocal axes of the conventional cell."], "values": {"band_gap_eV": 1.51, "gap_type": "indirect", "valence_top_at": "zone-boundary point k = (0, 0.5, 1)", "conduction_bottom_at": "zone-boundary point k = (0, 0, 1.5)", "least_direct_gap_eV": 1.64, "least_direct_gap_at": "zone-boundary point k = (0, 0.5, 1)", "band_gap_with_spin_orbit_eV": 1.44, "least_direct_gap_with_spin_orbit_eV": 1.62}, "structure": {"cell": {"a": 6.475, "c": 21.87}, "sites": [["Cs", "3a", 0, 0, 0], ["Rb", "6c", 0, 0, 0.4196], ["Au", "9d", 0.5, 0, 0.5], ["Sb", "6c", 0, 0, 0.2534]], "relaxed_in": "r²SCAN+rVV10", "starting_structure": "a calculated one from the Open Quantum Materials Database"}, "ground_state": {"method": "r²SCAN+rVV10", "program": "dft", "energy_above_hull_meV_per_atom": 0, "band_gap_eV": 1.24, "band_gap_with_spin_orbit_eV": 1.16, "magnetic_order": "none"}, "run_times": {"this_property": ["HSE06 single point with band energies, 2 runs (8 atoms): 8 s (16 k-points, bands at 2 k-points) and 28 s (108 k-points, bands at 1 k-point) on 16 vCPUs (AMD EPYC).", "HSE06+SOC single point with band energies (8 atoms, 16 k-points, bands at 2 k-points): 60 s on 16 vCPUs (AMD EPYC).", "Together these used 26 vCPU-minutes."]}}